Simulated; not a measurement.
{"molecule": "Ni(CO)(PMe3)", "what": "The cross section and rate for the ionisation of carbonyl(trimethylphosphine)nickel by electrons, with its polarisability, in the gas", "formula": "C4H9NiOP", "ligands": {"CO": "carbonyl", "PMe3": "trimethylphosphine"}, "about": "Each species is calculated as one molecule in vacuum, in its lowest form found. Molecules are chosen to fill series, and some have never been made.", "series": ["The ions of M(CO)(PMe3), in the gas", "The ions of Ni(CO)L (L neutral), in the gas", "The ions of Ni(CO)ₙ(PMe3), in the gas"], "method": {"structure": "The lowest form found of the neutral, a singlet, from starts that the learned potential OrbMol-v2 proposed. It was relaxed in ωB97X-D3(BJ), in PySCF.", "cross_section": "The binary-encounter-Bethe (BEB) model of Kim and Rudd (Phys. Rev. A 50, 3954), a formula with no fitted constant, on the binding and kinetic energies of Hartree–Fock orbitals from PySCF 2.15.1. Those are in def2-TZVP. The level with the largest share (98%) of the orbital that ωB97X-D3(BJ)'s ion lacks is moved to ωB97M-V's vertical ionisation energy, as is any that lies above that, and the others keep Hartree–Fock's energies, which are often too deep. The rates depend strongly on those levels, so they're rougher than the peak. It's the total over all the ions that a collision gives, but leaves out excitation followed by autoionisation. Orbitals of like energies are listed together. Atoms beyond Ne have that basis uncontracted, and SBKJC core potentials, after Huo and Kim (Chem. Phys. Lett. 319, 576). Ionisation from those cores is left out.", "on_G₀W₀'s_levels": "The same sum, on ωB97X-D3(BJ)'s orbitals in that basis, with their binding energies from PySCF's G₀W₀ (density-fitted, by analytic continuation), and with no level moved. Each estimates a band of the photoelectron spectrum, without spin–orbit coupling, though beyond about 20 eV a real band often breaks up into satellites. Levels that DFT puts deeper than 40 eV only keep DFT's energies, and are marked so. A level's make-up is Löwdin's, in the free atoms' orbitals.", "dipole_and_polarisability": "ωB97M-V without its VV10 term, in PySCF, with all electrons in x2c-TZVPPall and diffuse functions. The polarisability is the electronic part alone, from the dipole in small static fields."}, "checks_against_measurements": ["On 1 measured peak cross section of a transition metal's compound, BEB on Hartree–Fock's levels is off by 0.30 Å² (2.0%), but that is too few to judge. BEB on G₀W₀'s levels is off by 9.7%.", "The rates, and the cross sections away from the peak, aren't checked.", "On 23 measured first photoelectron bands of transition metals' compounds (mostly closed shells), G₀W₀ is off by a mean of 0.25 eV (2.6%) and at most 0.7 eV, which passes the limit of 5% that was set beforehand. Their deeper levels aren't checked.", "On 16 measured polarisabilities (of hydrides, halides, three metallocenes and OsO4), ωB97M-V is off by a mean of 0.31 Å³ (3.6%), which passes the limit of 6% that was set beforehand, as do its trends. It had no case like this one, so this counts as unchecked."], "doubts": ["Some of these results are doubtful; see the notes after them."], "vertical_ionisation_energy_eV": {"ωB97M-V": 6.18, "PBE0-D3(BJ)": 6.23, "r²SCAN-D4": 6.72, "B2GP-PLYP-D3(BJ)": 7.77, "CCSD(T)": 6.78}, "Hartree–Fock_orbitals_[binding_eV,kinetic_eV,electrons]": [[7.3, 141.5, 2, "moved to the ionisation energy"], [9.2, 192.4, 4], [9.8, 224.5, 4], [10.7, 36.4, 2], [13.1, 30.1, 4], [15.0, 27.5, 2], [15.5, 26.5, 4], [16.3, 25.7, 4], [16.4, 53.1, 6], [16.9, 29.8, 2], [20.1, 23.5, 2], [21.0, 69.2, 2], [25.9, 33.6, 4], [28.4, 24.9, 2], [39.9, 77.3, 2], [82.5, 125.2, 6], [128.3, 66.1, 2], [306.5, 436.0, 8], [561.1, 794.4, 2]], "BEB_cross_section_Å²": {"8 eV": 0.226, "10 eV": 0.532, "12 eV": 1.16, "15 eV": 2.4, "20 eV": 5.8, "30 eV": 11.5, "50 eV": 16.6, "70 eV": 18.1, "100 eV": 18.1, "200 eV": 15.3, "500 eV": 9.62, "1000 eV": 6.04}, "its_peak": {"eV": 85, "Å²": 18.3}, "BEB_rate_coefficient_for_Maxwellian_electrons_m³_per_s": {"kT = 2 eV": {"value": 7.9e-16, "with_the_methods'_highest_and_lowest_ionisation_energies": [4.5e-16, 7.9e-16]}, "kT = 3 eV": {"value": 4.3e-15, "with_the_methods'_highest_and_lowest_ionisation_energies": [3.2e-15, 4.3e-15]}, "kT = 5 eV": {"value": 2.3e-14, "with_the_methods'_highest_and_lowest_ionisation_energies": [2e-14, 2.3e-14]}, "kT = 10 eV": {"value": 1.2e-13, "with_the_methods'_highest_and_lowest_ionisation_energies": [1.1e-13, 1.2e-13]}}, "on_G₀W₀'s_levels": {"G₀W₀_levels_[binding_eV,kinetic_eV,electrons,make-up]": [[6.1, 225.6, 4, "99% Ni 3d"], [6.3, 156.8, 2, "65% Ni 3d, 29% Ni 4s"], [6.8, 190.7, 4, "84% Ni 3d"], [10.1, 33.9, 2, "52% P 3p"], [12.4, 30.3, 4, "60% C 2p, 20% P 3p"], [14.2, 28.2, 2, "59% C 2p, 39% H 1s"], [14.2, 62.6, 2, "28% C 2p, 24% C 2s"], [14.6, 27.0, 4, "59% C 2p, 36% H 1s"], [14.7, 54.9, 4, "67% O 2p, 29% C 2p"], [15.4, 24.5, 4, "59% C 2p, 30% H 1s"], [15.8, 24.0, 2, "55% C 2p, 28% H 1s"], [17.9, 68.1, 2, "49% O 2p, 22% C 2s"], [18.3, 25.1, 2, "37% C 2p, 27% P 3s"], [22.9, 34.4, 4, "52% C 2s, 36% H 1s"], [24.8, 24.4, 2, "41% C 2s, 24% P 3s"], [33.6, 78.4, 2, "58% O 2s"], [70.9, 125.1, 6, "100% Ni 3p", "DFT's"], [111.7, 65.9, 2, "98% Ni 3s", "DFT's"], [280.4, 435.5, 8, "99% C 1s", "DFT's"], [524.1, 793.7, 2, "100% O 1s", "DFT's"]], "BEB_cross_section_Å²": {"8 eV": 0.679, "10 eV": 1.52, "12 eV": 2.48, "15 eV": 4.28, "20 eV": 8.75, "30 eV": 15.3, "50 eV": 20.8, "70 eV": 22.2, "100 eV": 22.1, "200 eV": 18.5, "500 eV": 11.6, "1000 eV": 7.29}, "its_peak": {"eV": 80, "Å²": 22.3}, "BEB_rate_coefficient_for_Maxwellian_electrons_m³_per_s": {"kT = 2 eV": 1.8e-15, "kT = 3 eV": 8.4e-15, "kT = 5 eV": 3.8e-14, "kT = 10 eV": 1.6e-13}, "agreement": "Its first level, at 6.14 eV, is 1% below ωB97M-V's vertical ionisation energy without its spin–orbit shift. Its peak is 22% above that on Hartree–Fock's levels, and its rate at kT = 3 eV is 95% above theirs."}, "in_ωB97M-V": {"dipole_moment_D": 5.41, "mean_polarisability_Å³": 17.5}, "atoms_in_ωB97X-D3(BJ)_Å": "Ni 0.000 0.000 0.000; C 0.947 -1.435 0.207; O 1.573 -2.389 0.339; C -2.279 1.800 -1.791; P -1.216 1.807 -0.309; C -0.298 3.372 -0.498; C -2.402 2.213 1.017; H -2.972 0.948 -1.738; H -1.654 1.673 -2.687; H -2.855 2.734 -1.878; H 0.308 3.551 0.403; H -0.979 4.223 -0.653; H 0.386 3.292 -1.356; H -2.972 3.126 0.781; H -1.858 2.358 1.961; H -3.099 1.374 1.152", "notes_on_the_results": {"doubts": ["ωB97M-V is 0.60 eV from CCSD(T) for the vertical ionisation energy, so the main value is unsure.", "CCSD(T) is unsure, since its triples move it by 0.93 eV for the vertical ionisation energy.", "The double hybrid lies 1.05 eV outside the other functionals' range for the vertical ionisation energy. Either side may be wrong, as where one determinant describes a species badly."]}, "run_times": ["ωB97X-D3(BJ) relaxations of a neutral species, with its vibrations, and its single points in four functionals and with spin–orbit coupling, and its ions at that structure, its Hartree–Fock orbitals and its dipole in small fields, in PySCF (16 atoms): 842 s on 8 vCPUs (AMD EPYC).", "ωB97X-D3(BJ) single points of a neutral and its cation, with the neutral's Hartree–Fock orbitals and G0W0 levels, in PySCF (16 atoms): 148 s on 8 vCPUs (Intel Xeon)."]}